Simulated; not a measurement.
{"material": "amorphous Hf₇₅Sc₂₀Si₅ oxynitride with 50% N", "nominal_atomic_percent": {"Hf": 29.76, "N": 30.16, "O": 30.16, "Sc": 7.94, "Si": 1.98}, "how_its_cells_were_made": "The learned potential PET-MAD-S 1.6 cooled 6 melts of about 99 atoms (starting temperature 4300 to 4500 K) at 95 to 300 K/ps, with its pressure corrected to DFT's, to 45% of their starting temperature, and then to 300 K in a few ps. VASP, in r²SCAN+rVV10 without spin, then relaxed each glass's atoms and volume at 0 K. Springs kept the hot anions from pairing. So fast a quench leaves more disorder than a real glass has, and the composition may really crystallise or unmix.", "cell": "Number 1 of 6. One cell's values scatter about the glass's.", "atoms_in_the_cell": {"Hf": 30, "N": 30, "O": 31, "Sc": 8, "Si": 2}, "structure": {"method": "A learned potential's quench, last relaxed in r²SCAN+rVV10 by our DFT code.", "cubic_cell_side_angstrom": 10.804, "positions_angstrom": {"Hf": [[7.59, 2.2, 7.34], [6.46, 7.44, 4.4], [8.06, 10.71, 5.06], [3.17, 5.69, 2.72], [3.35, 7.61, 9.84], [9.9, 3.11, 5.4], [8.42, 2.18, 2.43], [2.85, 2.81, 5.53], [0.94, 1.81, 2.92], [6.27, 3.91, 1.28], [6.36, 10.09, 1.99], [3.41, 2.63, 0.91], [4.29, 3.46, 8.6], [1.01, 5.14, 0.25], [9.66, 10.25, 1.64], [8.73, 7.02, 1.42], [3.37, 10.38, 0.85], [0.26, 8.3, 9.12], [9.11, 7.87, 6.44], [5.54, 7.22, 1.29], [8.1, 9.52, 9.58], [5.81, 8.65, 7.29], [2.39, 0.28, 8.87], [9.58, 2.2, 10.22], [7.18, 5.41, 6.76], [4.94, 1.5, 3.72], [0.47, 8.8, 4.12], [6.12, 1.28, 10.2], [2.53, 8.63, 6.76], [0.86, 5.9, 6.8]], "N": [[9.23, 1.26, 6.16], [7.11, 8.07, 2.49], [5.13, 1.12, 1.63], [4.58, 7.09, 3.11], [8.49, 1.08, 8.9], [8.02, 4.35, 8.44], [0.55, 1.42, 9.08], [7.08, 8.99, 5.75], [3.03, 2.02, 7.62], [10.18, 8.4, 2.28], [3.84, 9.82, 7.78], [4.38, 7.76, 5.88], [10.04, 6.4, 7.99], [4.98, 9.11, 0.78], [7.04, 5.7, 0.97], [5.95, 5.46, 4.95], [2.09, 7.13, 8.24], [3.86, 1.03, 10.16], [7.2, 7.22, 7.75], [5.78, 2.1, 8.3], [8.11, 0.24, 3.01], [0.5, 7.62, 5.87], [10.51, 4.11, 9.83], [6.64, 3.06, 3.2], [2.78, 6.5, 0.68], [10.01, 3.08, 3.35], [8.27, 7.69, 10.42], [7.71, 2.58, 0.52], [2.14, 9.26, 10.35], [7.79, 3.63, 5.7]], "O": [[6.36, 10.08, 8.72], [4.34, 4.26, 1.89], [1.07, 9.81, 7.79], [10.14, 1.48, 1.23], [9.64, 9.41, 5.15], [4.99, 3.11, 5.21], [2.44, 9.34, 2.4], [3.08, 2.26, 3.27], [10.54, 3.88, 7.33], [0.3, 7.02, 10.63], [8.22, 6.57, 5.2], [1.58, 4.06, 1.92], [1.03, 2.24, 5.03], [9.41, 9.19, 8.02], [7.63, 10.58, 0.44], [5.16, 3.29, 10.48], [5.28, 10.21, 3.75], [10.11, 9.75, 10.46], [5.23, 6.9, 9.92], [5.27, 4.94, 7.58], [2.18, 9.48, 4.96], [10.74, 5.0, 5.16], [0.22, 10.79, 3.17], [2.56, 3.79, 10.07], [1.45, 6.84, 3.15], [3.74, 0.95, 5.3], [2.86, 4.81, 4.55], [2.02, 1.21, 1.27], [6.53, 0.99, 5.9], [10.12, 5.5, 1.59], [2.56, 4.45, 7.06]], "Sc": [[4.75, 0.76, 7.02], [3.75, 8.9, 3.89], [10.18, 0.34, 7.75], [1.32, 8.01, 1.33], [7.11, 6.2, 9.63], [4.14, 5.65, 5.96], [0.22, 5.02, 3.25], [1.31, 3.16, 8.49]], "Si": [[6.41, 3.84, 4.68], [9.65, 4.78, 8.5]]}}, "density": {"method": "The volume that VASP's r²SCAN+rVV10 gave after the learned potential's quench.", "known_error": "It was 4% from the measured density (root mean square) in 45 oxide glasses and dense films.", "g_per_cm3": 8.8}, "thermal_conductivity": {"method": "Calculated by the harmonic theory of Allen and Feldman, in r²SCAN+rVV10 without spin, by our plane-wave PAW DFT code. That relaxed the cell's atoms again at its volume, to 0.003 eV/Å, and found its force constants by perturbation theory, at 500 eV and Γ. They were interpolated to 4×4×4 wavevectors, with the long-ranged forces of the Born charges. A mode's diffusivity sums its couplings to the others by the heat flux, and we gave that sum's delta function a Gaussian's standard deviation of 1.2 meV, which is four spacings of the lower half of the modes. The modes have Bose–Einstein statistics, and the structure is frozen at every temperature. Anharmonicity, the long free paths of sound waves, any electrons' heat and a film's interfaces are left out.", "known_error": "It usually reads low, and it failed its check on films. For about 55 bulk oxide glasses at room temperature, it gave a median 0.8 of the measured value, and 0.65 to 1.1 for eight in ten. About a quarter of those were measured as diffusivities, which we multiplied by our own heat capacities. For 19 oxide and nitride films the median was 0.8 too, but that range was 0.5 to 1.6, and it predicted the changes between one laboratory's films no better than assuming none. In–Zn and In–Ga–Zn oxides read 0.45 to 0.75, and no oxide of Hf or Zr could be checked. Other temperatures are nearly unchecked, and the cold values can be much lower still, as Si₃N₄'s was at 100 K.", "at_300_k_w_per_m_k": 0.805, "along_x_y_and_z_at_300_k_w_per_m_k": [0.816, 0.773, 0.824], "by_temperature_w_per_m_k": {"100 K": 0.393, "150 K": 0.54, "200 K": 0.656, "250 K": 0.742, "300 K": 0.805, "400 K": 0.883, "500 K": 0.926, "600 K": 0.953}}, "dielectric_response": {"method": "Perturbation theory in r²SCAN+rVV10 by our DFT code, on a shifted 2×2×2 mesh, with the ions' part from the harmonic modes at Γ. One soft mode can dominate that part in a cell.", "known_error": "These weren't themselves checked against measurements. In 356 oxide cells both constants were a median 2% above those of a method in VASP, whose static constant erred by about 25% against measured oxides. That one was 1.6 to 1.8 times too high for five of nine films with much La or Zr, and only 0.4 to 0.6 of the four highest measured constants, those of Nb₂O₅, SrTa₂O₆, LaLuO₃ and a bismuth borate.", "electronic_dielectric_constant": 5.92, "static_dielectric_constant": 25.4, "mean_born_charges_e": {"Hf": 4.84, "N": -3.25, "O": -2.69, "Sc": 3.67, "Si": 3.31}}, "notes_on_the_results": {"remarks": ["1 of the 6 melts showed Bragg peaks at first, and ended amorphous only when cooled again, faster."]}, "run_times": ["r²SCAN+rVV10 relaxation, perturbation theory with a field and Allen–Feldman sums in our DFT code (101 atoms): 797 s on 16 vCPUs (AMD EPYC)."]}